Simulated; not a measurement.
{"formula": "Li2SrPbBr6", "space_group": "R3", "property": "relaxed structure and formation energy", "method": {"name": "r²SCAN+rVV10", "program": "dft"}, "notes": ["A learned potential took the relaxation's first steps, and DFT finished it. No distortion of lower symmetry was looked for, except any that an order of spins or orbitals brings, so the crystal may be unstable against one.", "The values with spin–orbit coupling rest on a further run, with no atom moved. All the others leave it out. In our tests on four compounds of Pb, formation energies lay 0.12 eV per atom below measured enthalpies on average without the coupling, and 0.03 below with it.", "The hull is built from a list of measured and predicted phases of these elements, in the same method. Most of those were relaxed by a learned potential and then loosely by DFT, which in a few left the potential's cell as it was.", "Without spin–orbit coupling, which lowers free atoms of Tl, Pb, Bi and Po, the cohesive energy is too high.", "A label such as Li1 counts that element's sites, in the structure's order.", "The formation energy is relative to bcc Li, fcc Sr (ferromagnetic in r²SCAN+rVV10, unlike the real metal; the moments lower that metal by about 8 meV per Sr atom), fcc Pb and solid Br₂.", "Our list of phases has no other structure of this formula, so none was compared.", "Without spin–orbit coupling, the gap in r²SCAN+rVV10 of a halide of Tl or Pb is typically about 10% too narrow.", "With spin–orbit coupling a gap in r²SCAN+rVV10 is usually too narrow, so it needn't be nearer the real one than the gap without."], "structure": {"cell": {"a": 7.269, "c": 18.911}, "sites": [["Li", "3a", 0, 0, 0], ["Li", "3a", 0, 0, 0.4958], ["Sr", "3a", 0, 0, 0.2034], ["Pb", "3a", 0, 0, 0.7004], ["Br", "9b", 0.0057, 0.3952, 0.2575], ["Br", "9b", 0.0046, 0.6103, 0.7566]], "relaxed_in": "r²SCAN+rVV10", "before_relaxation": {"source": "a calculated one from the Alexandria database", "space_group": "R3", "cell": {"a": 7.362, "c": 19.625}, "sites": [["Li", "3a", 0, 0, 0], ["Li", "3a", 0, 0, 0.494], ["Sr", "3a", 0, 0, 0.2], ["Pb", "3a", 0, 0, 0.6967], ["Br", "9b", 0.006, 0.3881, 0.2593], ["Br", "9b", 0.0062, 0.6179, 0.7585]]}}, "values": {"formation_energy_eV_per_atom": -1.702, "energy_above_hull_meV_per_atom": 39, "cohesive_energy_eV_per_atom": 3.42, "band_gap_eV": 3.8, "gap_is_direct": false, "least_direct_gap_eV": 3.99, "density_g_per_cm3": 4.54, "volume_Å3_per_atom": 28.84, "magnetic_order": "none", "formation_energy_with_spin_orbit_eV_per_atom": -1.671, "band_gap_with_spin_orbit_eV": 3.21, "least_direct_gap_with_spin_orbit_eV": 3.4, "dimensions_of_bonding": 3, "is_polar": true, "nearest_neighbours_Å": {"Li–Br": 2.65, "Pb–Br": 3.03, "Sr–Br": 3.03}, "neighbours": {"Li1": "6 Br (3 at 2.69 and 3 at 2.79 Å) [LiBr₆ octahedron, angles 87 to 94°]", "Li2": "6 Br (3 at 2.65 and 3 at 2.85 Å) [LiBr₆ octahedron, angles 84 to 96°]", "Sr": "6 Br (3 at 3.03 and 3 at 3.08 Å) [SrBr₆ octahedron, angles 77 to 109°]", "Pb": "6 Br (3 at 3.03 and 3 at 3.04 Å) [PbBr₆ octahedron, angles 78 to 108°]", "Br1": "2 Li at 2.69 and 2.85 Å, 1 Pb at 3.03 Å and 1 Sr at 3.03 Å", "Br2": "2 Li at 2.65 and 2.79 Å, 1 Pb at 3.04 Å and 1 Sr at 3.08 Å"}, "shortest_distances_of_other_pairs_Å": {"Li–Sr": 3.85, "Li–Pb": 3.87}, "lowest_mixture_of_other_formulas": [{"formula": "LiSrBr3", "space_group": "Pnma", "share_of_atoms": 0.5, "formation_energy_eV_per_atom": -2.155, "structure_is_from": "our own calculations"}, {"formula": "PbBr2", "space_group": "Pnma", "share_of_atoms": 0.3, "formation_energy_eV_per_atom": -1.055, "structure_is_from": "the Materials Project"}, {"formula": "LiBr", "space_group": "Fm-3m", "share_of_atoms": 0.2, "formation_energy_eV_per_atom": -1.736, "structure_is_from": "the Materials Project"}], "energy_above_that_mixture_meV_per_atom": 39}, "notes_on_the_results": {"notes": ["Through its 6 Br, Li1 shares a face with 1 Sr, edges with 3 Pb, and corners with 6 Li (Li–Br–Li 146°) and 3 Sr. Through its 6 Br, Li2 shares a face with 1 Pb, edges with 3 Sr, and corners with 6 Li (Li–Br–Li 146°) and 3 Pb. Through its 6 Br, Sr shares a face with 1 Li, edges with 3 Li, and corners with 3 Li and 6 Pb. Through its 6 Br, Pb shares a face with 1 Li, edges with 3 Li, and corners with 3 Li and 6 Sr.", "No moments survive from a start with parallel spins.", "The band gap is indirect, from a point near k = (0.23, −0.05, 0.07) to the zone-boundary point k = (0, 0, 1.5). The least direct gap lies at the zone-boundary point k = (0, 0, 1.5). Here k is in the reciprocal axes of the conventional cell."], "on_the_method": {"known_error": "On compounds with a large volume per atom in our tests, it missed measured formation enthalpies by 0.06 eV per atom and volumes by 1.7% on average. Its competing phases and elements may have used any of our builds. Put on one zero, their energies agreed within 0.13 meV per atom in nine of ten, but about one magnetic run in fifty ended in another state."}}, "run_times": {"relaxation_and_ground_state": ["The learned potential PET-MAD, first guess at the structure, which DFT may not use (10 atoms): 11 s on 4 vCPUs (AMD EPYC).", "r²SCAN+rVV10 single point, 3 runs (10 atoms): from 9 s (3×3×3 k-mesh) to 25 s (50 k-points, spin-polarised) on 4 vCPUs (Intel Xeon), summing to 55 s.", "r²SCAN+rVV10 relaxation (10 atoms, 50 k-points, 6 steps): 5 s on 16 vCPUs (AMD EPYC).", "r²SCAN+rVV10 single point with band energies (10 atoms, 50 k-points, bands at 42 k-points): 11 s on 16 vCPUs (Intel Xeon).", "r²SCAN+rVV10 single point with band energies, 2 runs (10 atoms, 50 k-points): 15 s (bands at 15 k-points) and 17 s (bands at 18 k-points) on 4 vCPUs (Intel Xeon).", "r²SCAN+rVV10+SOC single point with band energies, 2 runs (10 atoms, 3×3×3 k-mesh): 11 s (with a search for the band edges over many further k-points) and 13 s (bands at 9 k-points) on 16 vCPUs (Intel Xeon).", "Together these used 17 vCPU-minutes."]}}